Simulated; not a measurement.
{"formula": "MnIr3", "space_group": "C2/m", "property": "Mössbauer parameters", "of": {"nucleus": "193Ir"}, "method": {"name": "r²SCAN", "program": "dft", "known_error": "These runs use the DFT code's usual PAW data, as the ground state did."}, "notes": ["The hyperfine field rests on the calculated magnetic order, leaves out its orbital and dipolar parts, which can be as large, and isn't given as a value. It has hardly been tested at this nucleus, and may be several times off.", "Spin–orbit coupling is left out, which can move the gradients at and beside Ir. In our tests it moved some heavy elements' by next to nothing, and Bi's in Bi₂Se₃ by over half.", "The gradients are those of the magnetic state, whose order, uneven filling of the orbitals or slight distortion can give a site a gradient or an asymmetry that the structure's symmetry forbids.", "A range runs over a site's atoms, which the magnetic state makes differ.", "The line was fitted to shifts from −2.26 to +0.26 mm/s, so one outside that range may be further off.", "The remaining notes are on the crystal's structure and ground state.", "A non-collinear magnetic order, of which none was calculated, may be lower.", "r²SCAN can give a metal moments that are too large, or that the real one lacks, and can choose the wrong order."], "caution": "The crystal's structure or ground state is in some doubt; see the notes after the results.", "structure": {"cell": {"a": 8.96, "b": 2.727, "c": 4.669, "beta": 100.55}, "sites": [["Mn", "2a", 0, 0, 0], ["Ir", "2d", 0, 0.5, 0.5], ["Ir", "4i", 0.2504, 0, 0.7487]], "relaxed_in": "r²SCAN", "starting_structure": "a calculated one from the Alexandria database"}, "values": {"sites": {"Ir1": {"isomer_shift_mm_per_s": 0.31, "quadrupole_splitting_mm_per_s": {"from": 1.16, "to": 1.78}, "Vzz_1e21_V_per_m2": {"from": 7.4, "to": 11.3}, "asymmetry": {"from": 0.28, "to": 0.37}, "contact_hyperfine_field_T": null}, "Ir2": {"isomer_shift_mm_per_s": 0.33, "quadrupole_splitting_mm_per_s": {"from": 0.45, "to": 0.54}, "Vzz_1e21_V_per_m2": {"from": 2.89, "to": 3.31}, "asymmetry": {"from": 0.17, "to": 0.57}, "contact_hyperfine_field_T": null}}, "mean_isomer_shift_mm_per_s": 0.32}, "ground_state": {"method": "r²SCAN", "program": "dft", "energy_above_hull_meV_per_atom": 28, "magnetic_order": "antiferromagnetic"}, "notes_on_the_results": {"notes": ["The parameters are for atoms at rest. Velocities are for the γ ray of 73 keV. The splitting has the sign of eQVzz, for the ground level's tabulated quadrupole moment Q of +751 mb (Stone, IAEA, INDC(NDS)-0833, 2021). A site's number counts its element's sites in the structure's order.", "At Ir1 the calculation gives a contact hyperfine field of size 0.0 to 1.4 T.", "At Ir2 the calculation gives a contact hyperfine field of size 7.9 to 39.2 T.", "By Löwdin's projections in the DFT code, Ir1's d orbitals hold 7.95 electrons, and dxy + dx²−y² − (dxz + dyz)/2 − dz² is +0.23, with z along the axis of Vzz; Ir2's d orbitals hold 7.93 electrons, and dxy + dx²−y² − (dxz + dyz)/2 − dz² is +0.08, with z along the axis of Vzz. These counts move charge from anions to cations, so they compare only between sites with like neighbours, and to about 0.03 electron. A positive imbalance makes Vzz more positive, but uneven p orbitals, which aren't counted, often outweigh it.", "The isomer shift is against Ir metal, from the density at the nucleus by a straight line that is fitted to the measured shifts of 7 sites. So few sites make the known error itself unsure, and five of them are complex ions, which we calculated in salts of our own choice.", "The remaining notes are on the crystal's structure and ground state.", "Another structure of this formula, one built by analogy with a form of FeIr₃, in space group I4/mmm, lies 12 meV per atom below the crystal.", "In its magnetic order, a distortion shifts atoms by up to 0.02 Å, which is averaged out in the structure that is given."]}, "run_times": {"this_property": ["r²SCAN single point with electric field gradients (16 atoms, 882 k-points, spin-polarised): 10 min on 16 vCPUs (Intel Xeon).", "r²SCAN single point with electric field gradients on a coarser k-mesh as a check (16 atoms, 396 k-points, spin-polarised): 3.5 min on 16 vCPUs (Intel Xeon).", "r²SCAN single point (16 atoms, 1,152 k-points, spin-polarised): 11 min on 16 vCPUs (Intel Xeon).", "Together these used 6.4 vCPU-hours."]}}